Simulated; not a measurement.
{"formula": "Y6RuSb2", "space_group": "P-62m", "property": "Mössbauer parameters", "of": {"nucleus": "99Ru"}, "method": {"name": "r²SCAN+rVV10", "program": "dft", "known_error": "These runs use the DFT code's usual PAW data, as the ground state did."}, "notes": ["The parameters are for atoms at rest. Velocities are for the γ ray of 89.4 keV. The coupling is eQVzz, for the excited level's tabulated quadrupole moment Q of +231 mb (Stone, IAEA, INDC(NDS)-0833, 2021).", "The hyperfine field rests on the calculated magnetic order, leaves out its orbital and dipolar parts, which can be as large, and isn't given as a value. In our tests on two oxides, with parallel spins, it was 0.9 and 2.9 times the measured one.", "The isomer shift is against Ru metal, from the density at the nucleus by a straight line that is fitted to the measured shifts of 11 sites. Four of those are complex ions, which we calculated in salts of our own choice. We haven't compared this nucleus's calculated couplings with measured ones.", "Spin–orbit coupling is left out, which can move the gradients at and beside Sb. In our tests it moved some heavy elements' by next to nothing, and Bi's in Bi₂Se₃ by over half.", "The gradients are those of the magnetic state, whose order, uneven filling of the orbitals or slight distortion can give a site a gradient or an asymmetry that the structure's symmetry forbids.", "The remaining notes are on the crystal's structure and ground state.", "r²SCAN+rVV10 can give a metal moments that are too large, or that the real one lacks, and can choose the wrong order."], "caution": "The crystal's structure or ground state is in some doubt; see the notes after the results.", "structure": {"cell": {"a": 8.208, "c": 4.171}, "sites": [["Y", "3f", 0.4009, 0, 0], ["Y", "3g", 0.7633, 0, 0.5], ["Ru", "1a", 0, 0, 0], ["Sb", "2d", "1/3", "2/3", 0.5]], "relaxed_in": "r²SCAN+rVV10", "starting_structure": "a calculated one from the Open Quantum Materials Database"}, "values": {"sites": {"Ru": {"isomer_shift_mm_per_s": 0.17, "quadrupole_coupling_mm_per_s": 0.54, "Vzz_1e21_V_per_m2": 6.93, "asymmetry": 0.06, "Vzz_axis": "along c", "contact_hyperfine_field_T": null}}}, "ground_state": {"method": "r²SCAN+rVV10", "program": "dft", "energy_above_hull_meV_per_atom": 8, "magnetic_order": "ferrimagnetic"}, "notes_on_the_results": {"notes": ["At Ru the calculation gives a contact hyperfine field of −0.2 T, counted as positive along the crystal's net spin moment.", "The remaining notes are on the crystal's structure and ground state.", "In its magnetic order, a distortion strains the crystal by up to 0.2% and shifts atoms by up to 0.02 Å, which is averaged out in the structure that is given."]}, "run_times": {"this_property": ["r²SCAN+rVV10 single point with electric field gradients (9 atoms, 1,560 k-points, spin-polarised): 4.5 min on 16 vCPUs (Intel Xeon).", "r²SCAN+rVV10 single point with electric field gradients on a coarser k-mesh as a check (9 atoms, 792 k-points, spin-polarised): 2.0 min on 16 vCPUs (Intel Xeon).", "Together these used 1.8 vCPU-hours."]}}